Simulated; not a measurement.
{"reaction": "Ni(allyl)2 → Ni(allyl) + allyl", "what": "Loss of allyl from bis(allyl)nickel as a radical, in the gas", "ligands": {"allyl": "allyl"}, "about": "Each species is calculated as one uncharged molecule in vacuum, in its lowest form found, whatever its form in a real solid, liquid or vapour. Molecules are chosen to fill series, and some have never been made.", "series": ["Loss of allyl from M(allyl)2 as a radical, in the gas", "Loss of X from Ni(allyl)X as a radical, in the gas", "Loss of X from NiX2 as a radical, in the gas", "Loss of allyl from Ni(allyl)Z as a radical, in the gas"], "method": {"program": "The DFT code, in Gaussian basis sets, with all electrons and scalar relativity (X2C).", "structures": "Shapes, conformers and spins were searched with the learned potential OrbMol-v2. The lowest few of each spin were then relaxed in PBE0-D3(BJ), which also gave the harmonic vibrations. That used x2c-TZVPPall on C and H, and the energies' basis on other atoms.", "energies": "Single points on those structures, each with a search for lower electronic states, in x2c-TZVPPall (quadruple zeta from K on) with added diffuse functions, and with no counterpoise correction. Open shells are unrestricted, and so is a singlet where that lowers it. Each species has the spin that is lowest in ωB97M-V, which is the main method. ωB97M(2) is a double hybrid. Its second-order term can fail badly for a partly filled d shell, above all in the first row.", "CCSD(T)": "On restricted Hartree–Fock orbitals, in x2c-TZVPPall, plus MP2's change on going to x2c-QZVPPall with added diffuse functions. Hf to Hg instead have cc-pwCVTZ-PP and cc-pwCVQZ-PP, with core potentials. The valence is correlated, with any shells just under it, and the rest is frozen. It isn't extrapolated to a complete basis. Where CCSD(T)'s reference wasn't Hartree–Fock's lowest determinant, both runs of MP2 kept that reference, by maximum overlap. ", "thermal_terms": "An ideal gas at 1 bar, of rigid rotors with PBE0-D3(BJ)'s unscaled harmonic vibrations. The entropy of modes under about 100 cm⁻¹ is damped by Grimme's formula. Only one conformer counts, so entropies and free energies of floppy molecules are rough. All the methods share these terms, and the spin–orbit shift.", "charges_and_bond_orders": "Intrinsic charges and spin populations come from the DFT code's own form of intrinsic atomic orbitals, and bond orders are Wiberg–Mayer indices in similar orbitals.", "spin_orbit_coupling": "Only degenerate radicals' first-order lowering is counted, from their PBE0 orbitals, or for a free atom from the DFT code's built-in PBE atom."}, "check_against_measurements": "This reaction counts as unchecked, as the check had too few cases like it. On 30 measured transition metals' bond enthalpies (nearly all to F, Cl or methyl, and none of them to Zr or Hf), ωB97M-V is off by a mean of 18 kJ/mol (4.8%), and passes the marks that were set beforehand.", "check_of_the_search": "Of 139 random reactions that were searched again, with 2.5 times the effort and other random starts, 0 of 263 species and 2 of 32 saddles came out over 4 kJ/mol lower. The largest fall in a barrier was 41 kJ/mol (13%). The reaction enthalpies moved by a mean of 0.1 kJ/mol (0.04%). That leaves out 1 whose repeat hadn't ended.", "doubts": ["Some of these results are doubtful; see the notes after them."], "products_less_reactants": {"enthalpy_at_298_K_kJ_per_mol": {"ωB97M-V": 320.9, "PBE0-D3(BJ)": 320.0, "r²SCAN-D4": 353.6, "ωB97M(2)": 418.1, "CCSD(T)": 376.4}, "agreement": "The 5 values agree on its sign. They span 98 kJ/mol, or 31% of ωB97M-V's.", "its_parts_kJ_per_mol": {"ωB97M-V electronic energy": 334.5, "spin–orbit shift": 0.0, "PBE0-D3(BJ) zero-point energy": -17.2, "heating to 298 K": 3.7}, "PBE0-D3(BJ)_entropy_at_298_K_J_per_mol_K": 202, "ωB97M-V_Gibbs_energy_at_1_bar_kJ_per_mol": {"298 K": 261, "500 K": 219, "700 K": 179}, "D3(BJ)_dispersion's_part_of_PBE0's_value_kJ_per_mol": 11.3}, "the_broken_bond_in_PBE0-D3(BJ)": {"ligand": "allyl", "binds": "by 3 of its 3 possible donor atoms", "distances_Å": {"Ni–C": [1.957, 1.996, 1.997]}, "sum_of_those_bonds'_orders": 1.04, "ligand's_intrinsic_charge_e": -0.39, "ligand's_Bader_charge_e": -0.27, "electronic_energy_to_part_the_unrelaxed_fragments_kJ_per_mol": 378, "their_relaxation_afterwards_kJ_per_mol": {"the rest": -6, "the ligand": -37}}, "ceilings_on_the_rate": {"method": "A rough ceiling, as no path was searched: the equilibrium constant, times the rate at which the two products would rejoin if every collision of hard spheres 5 Å across did so, and at most kT/h. A barrier to rejoining, a change of spin or the need to line up makes the real rate lower, perhaps by powers of ten. It's the forward rate alone, in the high-pressure limit, so a small molecule at a reactor's pressure can be far slower, and a surface far faster. The rates aren't checked against measurements, and an error of 10 kJ/mol changes one 8-fold at 300 °C. The methods share their entropies, whose error can be tenfold too, and isn't in the spread.", "200 °C": {"log10_of_the_rate_per_s": {"ωB97M-V": -15.0, "PBE0-D3(BJ)": -14.9, "r²SCAN-D4": -18.6, "ωB97M(2)": -25.7, "CCSD(T)": -21.1}, "spread_across_methods_in_powers_of_ten": 10.8, "in_ωB97M-V": {"set_by": "the products' parting", "ΔH_kJ_per_mol": 320, "log10_of_the_prefactor_of_exp(−ΔH/RT)_per_s": 20.4}}, "300 °C": {"log10_of_the_rate_per_s": {"ωB97M-V": -8.8, "PBE0-D3(BJ)": -8.7, "r²SCAN-D4": -11.8, "ωB97M(2)": -17.7, "CCSD(T)": -13.9}, "spread_across_methods_in_powers_of_ten": 8.9, "in_ωB97M-V": {"set_by": "the products' parting", "ΔH_kJ_per_mol": 320, "log10_of_the_prefactor_of_exp(−ΔH/RT)_per_s": 20.3}}, "400 °C": {"log10_of_the_rate_per_s": {"ωB97M-V": -4.5, "PBE0-D3(BJ)": -4.5, "r²SCAN-D4": -7.1, "ωB97M(2)": -12.1, "CCSD(T)": -8.8}, "spread_across_methods_in_powers_of_ten": 7.6, "in_ωB97M-V": {"set_by": "the products' parting", "ΔH_kJ_per_mol": 319, "log10_of_the_prefactor_of_exp(−ΔH/RT)_per_s": 20.2}}}, "species": [{"species": "Ni(allyl)2", "name": "bis(allyl)nickel", "formula": "C6H10Ni", "spin": "singlet", "spins_tried": ["singlet", "triplet"], "starts_relaxed": {"by the learned potential": 38, "by DFT, until clearly higher": 3}, "in_PBE0-D3(BJ)": {"bonds_to_the_centre": [{"ligand": "allyl", "count": 2, "binds": "by 3 of its 3 possible donor atoms", "distances_Å": {"Ni–C": [1.957, 1.996, 1.997]}, "sum_of_those_bonds'_orders": 1.04, "ligand's_intrinsic_charge_e": -0.39}], "angles_degrees": {"allyl–Ni–allyl": [180]}, "centre's_charge_e": {"intrinsic": 0.78, "Bader": 0.54}, "dipole_moment_D": 0.0, "highest_filled_level_eV": -6.37, "orbital_gap_eV": 6.18, "zero_point_energy_kJ_per_mol": 371.0, "entropy_at_298_K_J_per_mol_K": 355, "strongest_harmonic_infrared_bands_[cm⁻¹,km/mol]": [[401, 20], [496, 33], [906, 48], [1549, 38], [3230, 29]], "atoms_Å": "Ni 0.000 0.000 0.000; C 1.071 -1.472 -0.819; C 1.881 -0.452 -0.295; C 1.711 -0.013 1.028; H 1.090 -1.674 -1.882; H 0.767 -2.307 -0.192; H 2.409 0.197 -0.990; H 2.212 0.886 1.360; H 1.463 -0.723 1.814; C -1.072 1.471 0.819; C -1.882 0.452 0.294; C -1.711 0.014 -1.029; H -1.090 1.672 1.882; H -0.767 2.307 0.194; H -2.409 -0.198 0.988; H -1.461 0.723 -1.814; H -2.212 -0.885 -1.362"}}, {"species": "Ni(allyl)", "name": "(allyl)nickel", "formula": "C3H5Ni", "spin": "doublet", "⟨S²⟩_in_ωB97M-V": 0.759, "spins_tried": ["doublet", "quartet"], "starts_relaxed": {"by the learned potential": 30, "by DFT, until clearly higher": 2}, "in_PBE0-D3(BJ)": {"bonds_to_the_centre": [{"ligand": "allyl", "count": 1, "binds": "by 3 of its 3 possible donor atoms", "distances_Å": {"Ni–C": [1.909, 2.025, 2.025]}, "sum_of_those_bonds'_orders": 1.26, "ligand's_intrinsic_charge_e": -0.68}], "centre's_charge_e": {"intrinsic": 0.68, "Bader": 0.47}, "centre's_intrinsic_spin_population": 0.77, "dipole_moment_D": 2.14, "highest_filled_level_eV": -4.9, "orbital_gap_eV": 2.86, "zero_point_energy_kJ_per_mol": 180.0, "entropy_at_298_K_J_per_mol_K": 299, "strongest_harmonic_infrared_bands_[cm⁻¹,km/mol]": [[600, 44], [781, 126], [853, 72], [1212, 75], [1499, 106]], "atoms_Å": "Ni 0.000 0.000 0.000; C 0.138 -0.963 1.776; C -1.182 -0.674 1.339; C -1.698 -1.099 0.087; H 0.590 -1.921 1.527; H 0.478 -0.524 2.705; H -1.745 0.078 1.890; H -2.684 -0.758 -0.204; H -1.412 -2.069 -0.314"}}, {"species": "allyl", "name": "allyl radical", "formula": "C3H5", "smiles": "[CH2]C=C", "spin": "doublet", "⟨S²⟩_in_ωB97M-V": 0.783}], "notes_on_the_results": {"doubts": ["ωB97M-V's reaction energy is 55 kJ/mol below CCSD(T)'s 390 (both electronic), so the main value is unsure.", "The reaction energy by ωB97M(2) lies 64 kJ/mol outside the range of ωB97M-V, PBE0-D3(BJ) and r²SCAN-D4. Either side may be wrong, as where one determinant describes a species badly.", "CCSD(T) is unsure for Ni(allyl)2, whose T1 diagnostic is 0.046.", "CCSD(T) is unsure for Ni(allyl), whose T1 diagnostic is 0.048.", "The DFT code warned of allyl in CCSD(T) (reference not lowest), so that method's value is less sure."]}, "run_times": ["search over shapes, conformers and spins, with the learned potential OrbMol-v2, 3 runs (8 to 17 atoms): 19 to 66 s each on 4 vCPUs (AMD EPYC).", "PBE0-D3(BJ) relaxations and vibrations, in the DFT code (17 atoms): 386 s on 8 vCPUs (AMD EPYC).", "single points in four functionals, with PBE0's charges and bond orders, in the DFT code (17 atoms): 555 s on 8 vCPUs (AMD EPYC).", "PBE0-D3(BJ) relaxations and vibrations, in the DFT code, 2 runs (8 to 9 atoms): 36 to 268 s each on 4 vCPUs (AMD EPYC).", "single points in four functionals, with PBE0's charges and bond orders, in the DFT code, 2 runs (8 to 9 atoms): 14 to 349 s each on 4 vCPUs (AMD EPYC).", "CCSD(T) in a triple-zeta basis, and MP2 in a quadruple-zeta one, in the DFT code (17 atoms): 620 s on 16 vCPUs (AMD EPYC).", "CCSD(T) in a triple-zeta basis, and MP2 in a quadruple-zeta one, in the DFT code, 3 runs (8 to 9 atoms): 27 to 374 s each on 8 vCPUs (AMD EPYC).", "PBE0-D3(BJ) single points of the two unrelaxed fragments, in the DFT code (9 atoms): 18 s on 4 vCPUs (AMD EPYC)."]}